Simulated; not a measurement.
{"formula": "Ga3AlN4", "space_group": "Cm", "property": "thermal expansion", "method": {"name": "the quasi-harmonic approximation to first order (Grüneisen's relation), by finite displacements in r²SCAN", "program": "The DFT code for the forces and stresses, with our own scripts for the phonons and their sums", "known_error": "In our test of r²SCAN on 31 insulators without moments, mostly simple and all bonded in three dimensions, the mean coefficient near 300 K was typically 9% from the measured one, and nine in ten were within 20%, while the seven whose axes were compared, all uniaxial, were typically 1 × 10⁻⁶/K off along an axis and 4 at worst, which a crystal that expands more may exceed."}, "notes": ["The phonons are frozen waves at 6 special wavevectors, in supercells of up to 32 atoms, with the crystal pulled and pushed by up to 0.8%.", "The modes and the stiffness are kept as at 0 K, so above 300 K a real crystal's coefficient usually rises further than these do.", "The full quasi-harmonic approximation, which lets the crystal soften as it swells and here, as a simplification, takes each frequency as a straight line in the strain, tends to overshoot in insulators.", "The listed modes are at the volume of 0 K, and their Grüneisen parameters are for pressure from all sides. A single mode's is less sure than a group's, above all at a low frequency.", "Left out are defects, melting and other changes of phase, and any anharmonicity beyond the modes' shift with strain.", "A mean coefficient is over the directions, and at one temperature unless a range is named. The bulk moduli are Reuss's bound. Those at 0 and 300 K are the static lattice's at those temperatures' volumes, so they have only the softening that comes from swelling. The modes are grouped by frequency, and their Grüneisen parameters are weighted by heat capacity. Those, the thermal pressures and any compliances are at the volume of 0 K with zero-point motion, and the mean coefficient is the thermal pressure over three times the modulus there.", "Wavevectors q are in the reciprocal axes of the conventional cell.", "The remaining notes are on the crystal's structure and ground state.", "The gap in r²SCAN is typically 20 to 30% too narrow, by our tests."], "structure": {"cell": {"a": 11.647, "b": 3.164, "c": 5.477, "beta": 118.05}, "sites": [["Ga", "2a", 0, 0, 0], ["Ga", "2a", 0.2487, 0, 0.5817], ["Ga", "2a", 0.498, 0, 0.4964], ["Al", "2a", 0.7482, 0, 0.0808], ["N", "2a", 0.1908, 0, 0.1837], ["N", "2a", 0.4379, 0, 0.7712], ["N", "2a", 0.6879, 0, 0.6937], ["N", "2a", 0.9332, 0, 0.2651]], "relaxed_in": "r²SCAN", "starting_structure": "an ordered model of a disordered alloy, made by putting other elements into a structure from the Materials Project or the Crystallography Open Database and relaxing it with the learned potential PET-OMat"}, "values": {"mean_linear_expansion_at_300_K_1e-6_per_K": 3.6, "expansion_by_axis_at_300_K_1e-6_per_K": {"a": 3.8, "b": 3.7, "c": 3.8}, "principal_expansions_at_300_K_1e-6_per_K": [3.4, 3.7, 3.9], "mean_linear_expansion_by_temperature_1e-6_per_K": {"100 K": 0.6, "200 K": 2.2, "300 K": 3.6, "400 K": 4.5, "500 K": 5.0, "700 K": 5.6, "1000 K": 5.9, "1300 K": 6.0}, "mean_linear_expansion_from_300_to_1000_K_1e-6_per_K": 5.3, "fully_quasi_harmonic_expansion_at_300_K_1e-6_per_K": 3.7, "mean_gruneisen_parameter_at_300_K": 0.85, "mean_frequency_by_half_of_the_modes_cm-1": {"lower": 247, "upper": 643}, "gruneisen_parameter_by_half_of_the_modes": {"lower": 0.6, "upper": 1.4}, "part_of_mean_expansion_by_half_of_the_modes_1e-6_per_K": {"lower": 1.5, "upper": 2.1}, "thermal_pressure_at_300_K_MPa_per_K": 2.1, "zero_point_swelling_percent_of_volume": 0.72, "volume_at_300_K_Å3_per_atom": 11.23, "density_at_300_K_g_per_cm3": 5.4, "static_bulk_modulus_GPa": 201, "bulk_modulus_at_0_K_GPa": 196, "bulk_modulus_at_300_K_GPa": 195, "heat_capacity_at_constant_pressure_at_300_K_J_per_K_mol_atoms": 17.0, "specific_heat_at_300_K_J_per_g_K": 0.466, "calculated_wavevectors": [{"at": "q = (1, 0, 0)", "percent_of_zone": 12.5, "modes_as_cm-1_and_gruneisen_parameter": [[111, -0.1], [111, -0.1], [122, -0.2], [128, -0.1], [157, -0.2], [195, 0.59], [236, 1.15], [240, 0.93], [251, 0.15], [306, 0.91], [356, 1.02], [404, 1.04], [556, 1.55], [558, 1.53], [563, 1.51], [581, 1.47], [599, 1.48], [615, 1.53], [648, 1.63], [648, 1.37], [688, 1.31], [702, 1.21], [724, 1.13], [768, 1.18]]}, {"at": "q = (1, 0, 1/2)", "percent_of_zone": 12.5, "modes_as_cm-1_and_gruneisen_parameter": [[126, 0.0], [130, 0.1], [139, 0.0], [147, 0.1], [173, 0.12], [223, 0.81], [227, 0.87], [236, 1.03], [243, 0.13], [288, 1.01], [359, 1.03], [387, 1.06], [560, 1.49], [563, 1.52], [574, 1.53], [590, 1.49], [596, 1.44], [630, 1.38], [647, 1.62], [650, 1.52], [694, 1.21], [697, 1.24], [728, 1.14], [780, 1.17]]}, {"at": "q = (3/4, 1/4, 0)", "percent_of_zone": 25.0, "modes_as_cm-1_and_gruneisen_parameter": [[147, 0.3], [151, 0.4], [181, 0.32], [193, 0.57], [207, 0.56], [221, 0.61], [235, 0.75], [248, 0.87], [292, 1.05], [353, 0.71], [368, 0.94], [395, 1.02], [575, 1.52], [583, 1.48], [595, 1.45], [610, 1.43], [622, 1.48], [624, 1.45], [646, 1.37], [663, 1.48], [673, 1.33], [693, 1.3], [714, 1.18], [755, 1.2]]}, {"at": "q = (3/4, 1/4, −1/2)", "percent_of_zone": 25.0, "modes_as_cm-1_and_gruneisen_parameter": [[147, 0.1], [160, 0.3], [166, 0.1], [179, 0.43], [203, 0.46], [214, 0.51], [234, 0.59], [253, 0.82], [293, 1.06], [357, 0.74], [384, 0.98], [390, 1.02], [560, 1.55], [586, 1.49], [593, 1.46], [601, 1.48], [611, 1.44], [631, 1.41], [646, 1.57], [653, 1.45], [683, 1.33], [698, 1.22], [719, 1.18], [750, 1.19]]}, {"at": "q = (1/2, 1/2, 0)", "percent_of_zone": 12.5, "modes_as_cm-1_and_gruneisen_parameter": [[161, 0.1], [178, 0.21], [201, 0.54], [208, 0.58], [217, 0.52], [236, 0.7], [250, 0.56], [287, 0.86], [307, 1.01], [373, 0.76], [381, 0.87], [458, 0.97], [567, 1.56], [588, 1.48], [609, 1.52], [626, 1.48], [631, 1.41], [640, 1.41], [649, 1.43], [659, 1.4], [678, 1.31], [682, 1.3], [707, 1.21], [713, 1.29]]}, {"at": "q = (1/2, 1/2, 1/2)", "percent_of_zone": 12.5, "modes_as_cm-1_and_gruneisen_parameter": [[149, -0.3], [176, 0.13], [177, 0.09], [179, 0.29], [199, 0.22], [210, 0.49], [242, 0.3], [283, 0.62], [320, 1.01], [393, 0.88], [398, 0.9], [477, 0.97], [573, 1.54], [590, 1.49], [593, 1.46], [599, 1.5], [611, 1.59], [626, 1.47], [649, 1.51], [651, 1.44], [687, 1.33], [695, 1.27], [697, 1.25], [710, 1.21]]}]}, "ground_state": {"method": "r²SCAN", "program": "dft", "energy_above_hull_meV_per_atom": 4, "magnetic_order": "none"}, "notes_on_the_results": {"notes": ["As a check, a set that samples the zone more coarsely (one special wavevector, in a supercell of 32 atoms) gives a mean coefficient of 3.9 × 10⁻⁶/K and a mean Grüneisen parameter of 0.92. In one direction the two sets' coefficients differ by up to 0.6 × 10⁻⁶/K. Both sets were chosen by the learned potentials PET-OMAD and PET-MAD, which give 4.1 and 3.8 × 10⁻⁶/K for the mean coefficient, on structures that the potentials relaxed and DFT didn't.", "In the coarser set of wavevectors, the Grüneisen parameters of the groups of modes differ by up to 0.11, and their mean frequencies by up to 1%.", "Modes with a negative Grüneisen parameter cancel under 1% of what the rest adds to the mean coefficient. In the coarser set that share is 0%.", "In so low a symmetry the expansion's principal directions needn't be the cell's axes. That of the lowest coefficient lies at 59° to a, 90° to b and 59° to c, and that of the highest at 31° to a, 90° to b and 31° to c. At the rate that holds at 300 K, β changes by +0.03° for each 1000 K.", "In DFT the crystal has no imaginary mode at the wavevectors that were calculated for these numbers, near the volume that zero-point motion gives it. It is stable throughout the zone in the learned potentials PET-OMAD, PET-MAD and PET-OMat, on structures that the potentials relaxed and DFT didn't.", "A separate calculation of its harmonic spectrum, by frozen waves, found no imaginary mode at its own wavevectors."]}, "run_times": {"this_property": ["The learned potential PET-OMAD, relaxation, and quasi-harmonic phonons in supercells (8-atom unit cell): 2.5 min on 4 vCPUs (AMD EPYC).", "The learned potential PET-MAD, relaxation, and quasi-harmonic phonons in supercells (8-atom unit cell): 3.7 min on 4 vCPUs (AMD EPYC).", "The learned potential PET-OMat, relaxation, and quasi-harmonic phonons in supercells (8-atom unit cell): 2.1 min on 4 vCPUs (Intel Xeon).", "r²SCAN single point, 516 runs: from 8 s (8 atoms, 240 k-points) to 33 s (16 atoms, 100 k-points) on 4 vCPUs (AMD EPYC), summing to 3.2 h.", "r²SCAN single point, 584 runs: from 6 s (16 atoms, 120 k-points) to 28 s (32 atoms, 60 k-points) on 16 vCPUs, summing to 2.4 h.", "Together these used 51 vCPU-hours."]}}